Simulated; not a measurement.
{"formula": "SiC", "crystal": "4H-SiC", "space_group": "P6_3mc", "property": "how much a point defect lowers the lattice thermal conductivity", "of": {"defect": "Au on Si's site", "site": "2b (0.3333, 0.6667, 0.25)", "charge": -1, "unpaired_electrons": 2, "guest's_distance_from_that_site_in_r²SCAN_Å": 0.05, "masses_amu": {"Au": 197.0, "Si": 28.1}, "1e20_per_cm3_as_percent_of_the_atoms": 0.1}, "series": ["Defects on Si's site in 4H-SiC, at a charge of −1, as scatterers of heat", "Au on Si's site in 4H-SiC, at each charge, as a scatterer of heat", "Au on Si's site in different crystals, at a charge of −1, as a scatterer of heat"], "method": {"programs": "VASP 6.6.1 for the forces, phono3py 4.13 for three-phonon scattering and the Boltzmann equation, FourPhonon 1.3 for four-phonon scattering, and our own scripts for the sum over the three lowest branches, isotope scattering (by Tamura's formula), relaxations, force constants and T-matrix", "steps": ["The defect's spin and starting structure were taken from a separate search of ours in VASP, among several structures. By that search's energies in r²SCAN, set against HSE06's band edges, this is its stable charge for Fermi levels from 1.75 to 2.35 eV above the valence-band top, in a gap of 3.14 eV.", "It was relaxed in r²SCAN in supercells of 72 and 256 sites, and from r²SCAN's structure in HSE06 and in PBEsol in 72, each at that method's own lattice constants, in a uniform background charge, with its spin held. Since one k-point can distort a defect in the small supercell, r²SCAN relaxed it there with 3 symmetric ones, and the force that one alone then leaves was taken out of the other two methods' relaxations. Its distances and stretching constants are given for the large supercell in r²SCAN, and for the small one in the other two. ", "In each of those, force constants were calculated for the guest and its first neighbours, and for any far-moved or spin-bearing atoms and their neighbours, by moves of ±0.02 Å, with symmetry used for equivalent atoms. In r²SCAN's small supercell that was done for the nearest 17 atoms, out to about the second neighbours, and every method takes the outer ones' part from there. HSE06 and PBEsol take the change from the small supercell to the large one from r²SCAN. Further out, to about 8 Å, the change in the force constants comes from the defect's strain and the pure crystal's third-order constants.", "Each phonon's rate of scattering is the T-matrix's, which holds to all orders for one defect in an endless crystal (after Mingo and others, 2010). It's averaged over the defect's orientations, multiplied by the concentration, and added to the phonon's other rates. A rate that is given for a frequency is a weighted mean over the phonons within about 12% of it, each scaled to it as the fourth power (or within about 20% and as the square, for the pure crystal's). So near a sharp resonance it can be far from the rate at that very frequency. Mass and bonds interfere, so their separate parts don't add up to the whole. A resonance here is a frequency at which one scattering channel's phase shift rises through an odd multiple of π/2, where that channel scatters as strongly as it can. It may be sharp or very broad, and is counted only if the shift goes on by at least 0.1π before it falls back. The shifts are found with the crystal's spectrum smoothed over about 0.2% of its highest frequency, so a resonance that needs a sharper feature of that spectrum, such as a flat band's edge, isn't counted. In 200 tests on coarser grids of frequencies and wavevectors, 96% gave the same result within 3%. In the others the lowest resonance moved by up to 60%, or was found on only one grid.", "The pure crystal was relaxed in each method, at 0 K and with no thermal expansion. HSE06's was relaxed in r²SCAN with the hybrid's change in the forces and stress added, as found in a supercell of 72 atoms.", "Its harmonic force constants come from moving each atom by ±0.02 Å, in r²SCAN in a supercell of 256 atoms. HSE06's and PBEsol's are those, plus the method's own difference from r²SCAN in 72 atoms. Each supercell has one k-point, away from Γ, and a cutoff of 420 eV. The dipoles' long-range part has VASP's Born charges in PBEsol, and the electronic permittivity in r²SCAN from our DFT code. It's multiplied by 1.02 in HSE06 and 0.92 in PBEsol, as fitted to their distant force constants.", "Its third- and fourth-order constants were fitted to the forces in small, randomly shaken supercells, in r²SCAN and in PBEsol. HSE06 has no fit of its own. It takes r²SCAN's, with the third order multiplied by 1.03, the ratio of the two methods' cubic forces in one shaken supercell.", "The conductivity is the lattice's alone, with three-phonon, four-phonon and natural isotope scattering, and is a mean over directions unless one is named. Relaxation times were summed over a mesh of 3,703 wavevectors, except in the three lowest branches, which our own script summed over 6,000 distinct ones that crowd towards Γ. There the three- and four-phonon rates are interpolated, with the three-phonon ones near Γ calculated on meshes two and four times as fine. For longer waves than were calculated, both are taken to fall as the square of the frequency. What the full solution of the Boltzmann equation adds to the relaxation times' result was taken from a mesh of 1,125 wavevectors, and the tunnelling between branches was added."], "known_error": "This method missed our pass mark against measurements at 300 K. For 11 impurities that give few free carriers, r²SCAN's added thermal resistivity is typically off by a factor of 1.6, either way, where the mark was 1.5. The worst three are off by 2.5 to 3, and the conductivity itself typically by 22%. Of 21 pairs of their samples that differ clearly, 15 are in the right order. A twelfth impurity gave no result. It's much worse for dopants that give free carriers. For five in Si, 3C-SiC and GaN, the measured added resistivity is typically four times r²SCAN's, and can be far more, probably because the carriers' own scattering is left out. So these values aren't those of a crystal with that many free carriers. The change in the force constants is cut off beyond the nearest atoms, in every method alike. Against r²SCAN's own forces for a frozen sound wave, on ten dopants, that put the bonds' part of the scattering off by about 10% in the middle of the acoustic band, and by a typical factor of 1.5 (2.7 at worst) at the lowest frequencies tested, either way. Against published calculations of 12 defects, r²SCAN's added resistivity is within 40% for nine. For three shallow dopants it's about two to four times smaller than theirs, which we haven't explained."}, "results": {"r²SCAN": {"mean_conductivity_at_300_K_without_free_carriers_W_per_m_K": {"pure": 412, "1e17 per cm³": 403, "1e18 per cm³": 365, "1e19 per cm³": 240, "1e20 per cm³": 86.6, "1e21 per cm³": 21.2}, "defects_per_cm3_that_lower_it_by": {"a tenth": 8.1e+17, "half": 1.6e+19}, "with_1e20_defects_per_cm3": {"fall_at_300_K_percent": 79, "added_thermal_resistivity_at_300_K_m_K_per_kW": 9.1, "conductivity_at_300_K_with_part_of_the_scattering_W_per_m_K": {"the change of mass alone": 126, "the change of the bonds alone": 112}, "other_conductivities_W_per_m_K": {"across c, at 300 K": {"pure": 438, "with_defects": 88.5}, "along c, at 300 K": {"pure": 360, "with_defects": 82.8}, "at 200 K": {"pure": 898, "with_defects": 110}, "at 400 K": {"pure": 260, "with_defects": 74.2}, "at 600 K": {"pure": 150, "with_defects": 58.8}, "with boundaries that limit free paths to 20 nm, at 300 K": {"pure": 32.1, "with_defects": 22.8}, "with boundaries that limit free paths to 100 nm, at 300 K": {"pure": 93.8, "with_defects": 42.9}, "with boundaries that limit free paths to 1000 nm, at 300 K": {"pure": 233, "with_defects": 59.1}}, "below_which_half_of_the_heat_is_carried_by_relaxation_times_at_300_K": {"frequency_THz": {"pure": 5.1}, "free_path_nm": {"pure": 700}}, "mean_scattering_rates_of_phonons_at_300_K_per_ns": {"2 THz": {"by_the_defects": 120, "by_their_mass_alone": 4.3, "by_their_bonds_alone": 6.1, "in_the_pure_crystal": 1.9}, "3 THz": {"by_the_defects": 280, "by_their_mass_alone": 56, "by_their_bonds_alone": 60, "in_the_pure_crystal": 6.6}, "4 THz": {"by_the_defects": 84, "by_their_mass_alone": 790, "by_their_bonds_alone": 450, "in_the_pure_crystal": 6.6}, "6 THz": {"by_the_defects": 230, "by_their_mass_alone": 130, "by_their_bonds_alone": 220, "in_the_pure_crystal": 22}, "8 THz": {"by_the_defects": 150, "by_their_mass_alone": 62, "by_their_bonds_alone": 160, "in_the_pure_crystal": 30}, "12 THz": {"by_the_defects": 120, "by_their_mass_alone": 68, "by_their_bonds_alone": 110, "in_the_pure_crystal": 100}}}, "lowest_resonance": {"frequency_THz": 2.3}, "the_guest's_neighbours": [{"to": "1 C", "distance_Å": 2.12, "stretching_constant_eV_per_Å2": 8.2}, {"to": "3 C", "distance_Å": 2.14, "stretching_constant_eV_per_Å2": 6.6}], "Si's_neighbours_in_the_pure_crystal": [{"to": "4 C", "distance_Å": 1.89, "stretching_constant_eV_per_Å2": 10.0}], "principal_stiffnesses_against_moving_that_atom_alone_eV_per_Å2": {"Au": [11.3, 11.3, 13.1], "Si in the pure crystal": [25.7, 26.5, 26.5]}}, "HSE06": {"mean_conductivity_at_300_K_without_free_carriers_W_per_m_K": {"pure": 454, "1e17 per cm³": 447, "1e18 per cm³": 409, "1e19 per cm³": 275, "1e20 per cm³": 99.7, "1e21 per cm³": 24.7}, "defects_per_cm3_that_lower_it_by": {"a tenth": 1e+18, "half": 1.8e+19}, "with_1e20_defects_per_cm3": {"fall_at_300_K_percent": 78, "added_thermal_resistivity_at_300_K_m_K_per_kW": 7.8, "conductivity_at_300_K_with_part_of_the_scattering_W_per_m_K": {"the change of mass alone": 132, "the change of the bonds alone": 146}, "other_conductivities_W_per_m_K": {"across c, at 300 K": {"pure": 482, "with_defects": 102}, "along c, at 300 K": {"pure": 396, "with_defects": 95.3}, "at 200 K": {"pure": 973, "with_defects": 128}, "at 400 K": {"pure": 287, "with_defects": 85.0}, "at 600 K": {"pure": 165, "with_defects": 67.1}, "with boundaries that limit free paths to 20 nm, at 300 K": {"pure": 33.0, "with_defects": 23.7}, "with boundaries that limit free paths to 100 nm, at 300 K": {"pure": 98.2, "with_defects": 46.0}, "with boundaries that limit free paths to 1000 nm, at 300 K": {"pure": 251, "with_defects": 65.2}}, "below_which_half_of_the_heat_is_carried_by_relaxation_times_at_300_K": {"frequency_THz": {"pure": 5.1}, "free_path_nm": {"pure": 820}}, "mean_scattering_rates_of_phonons_at_300_K_per_ns": {"2 THz": {"by_their_mass_alone": 4.3, "in_the_pure_crystal": 1.8}, "3 THz": {"by_the_defects": 510, "by_their_mass_alone": 56, "in_the_pure_crystal": 6.0}, "4 THz": {"by_the_defects": 72, "by_their_mass_alone": 770, "in_the_pure_crystal": 5.9}, "6 THz": {"by_the_defects": 150, "by_their_mass_alone": 130, "by_their_bonds_alone": 280, "in_the_pure_crystal": 20}, "8 THz": {"by_the_defects": 150, "by_their_mass_alone": 63, "by_their_bonds_alone": 160, "in_the_pure_crystal": 30}, "12 THz": {"by_the_defects": 120, "by_their_mass_alone": 69, "by_their_bonds_alone": 110, "in_the_pure_crystal": 91}}}, "lowest_resonance": {"frequency_THz": 2.5}, "the_guest's_neighbours": [{"to": "1 C", "distance_Å": 2.12, "stretching_constant_eV_per_Å2": 8.8}, {"to": "3 C", "distance_Å": 2.12, "stretching_constant_eV_per_Å2": 7.4}], "Si's_neighbours_in_the_pure_crystal": [{"to": "4 C", "distance_Å": 1.88, "stretching_constant_eV_per_Å2": 10.5}], "principal_stiffnesses_against_moving_that_atom_alone_eV_per_Å2": {"Au": [12.1, 12.3, 13.8], "Si in the pure crystal": [26.4, 27.1, 27.1]}}, "PBEsol": {"no_result": "Relaxed in PBEsol with one k-point, it left r²SCAN's structure, so it was relaxed again with 3 symmetric ones. Its force constants, which have one k-point, then leave a distortion unstable, along which it gains under 1 meV with the symmetric ones. So that is probably the single k-point's doing, and no harmonic scattering rates can be given."}}, "structure": {"host": {"cell_in_Å": {"r²SCAN": {"a": 3.076, "c": 10.071}, "HSE06": {"a": 3.069, "c": 10.048}, "PBEsol": {"a": 3.079, "c": 10.08}}, "sites_in_r²SCAN": [["Si", "2a", 0.0, 0.0, 0.0], ["Si", "2b", 0.3333, 0.6667, 0.25], ["C", "2a", 0.0, 0.0, 0.1874], ["C", "2b", 0.3333, 0.6667, 0.4381]], "starting_structure": "a calculated one from the Alexandria database"}, "the_guest's_place_in_r²SCAN_as_fractions_of_the_cell": [0.334, 0.667, 0.255], "nearby_atoms_in_r²SCAN_in_Å_from_the_guest_with_x_along_a_and_y_in_the_plane_of_a_and_b": [["Au", 0.0, 0.0, 0.0], ["C", 0.0, 0.0, 2.12], ["C", 0.0, -1.99, -0.79], ["C", -1.72, 0.99, -0.79], ["C", 1.72, 0.99, -0.79], ["Si", 0.0, -1.77, 2.51], ["Si", -1.53, 0.88, 2.51], ["Si", 1.53, 0.88, 2.51], ["Si", -1.55, 2.67, -0.05], ["Si", 1.54, -2.68, -0.05], ["Si", 3.09, 0.0, -0.05], ["Si", 1.55, 2.67, -0.05], ["Si", -3.09, 0.0, -0.05], ["Si", -1.54, -2.68, -0.05], ["Si", 0.0, -1.79, -2.6], ["Si", -1.55, 0.89, -2.6], ["Si", 1.55, 0.89, -2.6]]}, "notes": {"on all the methods": ["These values are for this defect alone, spread at random, with no clusters or precipitates. The higher concentrations may be far more than the crystal can dissolve.", "A charged defect comes with free carriers or with other defects that balance its charge, and their own scattering is left out, as is any heat that carriers conduct. For a shallow dopant, the free carriers can scatter more than the dopant does.", "The charge's pull on the ions is included only within the supercell. In 16 tests in r²SCAN, carrying it on to 11 Å by Coulomb's law typically raised the added resistivity by about 10% (from −4 to +21%), so it's probably a little low here, unless other charges screen that pull. The rates at the lowest frequencies typically rose by half, and at most nearly threefold, while some others fell. In 56 more tests it moved the lowest resonance by over 10% in about a tenth, and at most by a factor of two.", "Scattering by the defect's spin, or by its hopping between equivalent distortions, is left out.", "In r²SCAN the defect has less symmetry in the small supercell than in the large one. So where HSE06 and PBEsol split neighbours or stiffnesses that are alike in r²SCAN, that's probably their small supercell's doing.", "Spin–orbit coupling is left out.", "In r²SCAN, the added resistivity at 1e20 per cm³ changes by 5.3% without the finest mesh of wavevectors, by relaxation times, and by 7.4% if the second neighbours' own force constants come from the strain alone.", "In the small supercell, one k-point leaves a force of up to 0.20 eV/Å in r²SCAN on the structure that was relaxed with several. So the defect feels its periodic images strongly there, and the other methods' differences from r²SCAN are less sure.", "The pure crystal's own force constants and scattering rates were calculated once beforehand, in 392 core-hours, which the runs below leave out.", "VASP prints its BRMIX warning once in a charged cell's first, rough run, since that starts from neutral atoms' density. That one is harmless."], "on r²SCAN": ["Its highest filled level lies only 0.35 eV below the lowest empty one of that spin. The force constants are sensitive to that gap, and phonons may also scatter by exciting the electrons, which is left out.", "Left free, it lost some of the symmetry of r²SCAN's structure in the small supercell, but gained only 2 meV by that. The single k-point lacks that symmetry too and is the likely cause, so it was relaxed again with the symmetry held, and that is the structure used."], "on HSE06": ["Force constants that should be equal differ from their mean by up to 1.40 eV/Å², or 5.3% of a host atom's stiffness, so they are rough.", "Left free, it lost some of the symmetry of r²SCAN's structure in the small supercell, but gained only 8 meV by that. The single k-point lacks that symmetry too and is the likely cause, so it was relaxed again with the symmetry held, and that is the structure used."]}, "run_times": ["r²SCAN relaxation in VASP, 5 runs (72 to 256 atoms): 1,226 to 3,293 s each on 32 vCPUs (AMD EPYC, Intel Xeon).", "r²SCAN relaxation in VASP (72 atoms): 91 s on 16 vCPUs (AMD EPYC).", "r²SCAN force constants in VASP, 4 runs (72 atoms): 1,106 to 2,147 s each on 16 vCPUs (AMD EPYC, Intel Xeon).", "the change in the force constants, and the supercell's stability, 9 runs: 1 to 3 s each on 4 vCPUs (AMD EPYC, Intel Xeon).", "r²SCAN force constants in VASP, 5 runs (256 atoms): 2,267 to 6,132 s each on 32 vCPUs (AMD EPYC, Intel Xeon).", "the T-matrix, and the Boltzmann equation in phono3py, 2 runs: 271 to 450 s each on 16 vCPUs (AMD EPYC).", "the scattering's phase shifts, for any resonances, 2 runs: 58 to 62 s each on 16 vCPUs (AMD EPYC, Intel Xeon).", "HSE06 relaxation in VASP, 3 runs (72 atoms): 527 to 1,590 s each on 16 vCPUs (AMD EPYC, Intel Xeon).", "HSE06 single point, with the orbitals' phases, in VASP (72 atoms): 294 s on 16 vCPUs (Intel Xeon).", "HSE06 force constants in VASP, 3 runs (72 atoms): 2,870 to 4,182 s each on 16 vCPUs (AMD EPYC, Intel Xeon).", "PBEsol relaxation in VASP, 5 runs (72 atoms): 57 to 689 s each on 16 vCPUs (AMD EPYC, Intel Xeon).", "PBEsol force constants in VASP, 3 runs (72 atoms): 1,053 to 1,156 s each on 16 vCPUs (AMD EPYC).", "PBEsol relaxation in VASP, 3 runs (72 atoms): 587 to 695 s each on 32 vCPUs (AMD EPYC, Intel Xeon)."]}